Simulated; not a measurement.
{"formula": "K2NaIrBr6", "space_group": "R-3", "property": "effective masses", "method": {"name": "r²SCAN+rVV10 without spin–orbit coupling or phonons, as the bare bands' conductivity masses, averaged over each edge's carriers at 300 K", "program": "The DFT code and BoltzTraP2 26.3.1", "known_error": "We have no test on the edges of a gap that may lie between d levels, whose masses depend strongly on the functional."}, "notes": ["A carrier's mass is the harmonic mean over directions.", "The distance to the next band is the least at one k-point, among the states within 0.1 eV of the edge.", "Spin–orbit coupling on its heavy atoms can change the masses markedly.", "Coordinates of k are in the reciprocal axes of the conventional cell.", "The remaining notes are on the crystal's structure and ground state.", "In our tests on compounds of Rh, Ir, Pd, Pt or Au with oxygen or a halogen, the gap in r²SCAN+rVV10 was typically 30 to 50% narrower than HSE06's, which may itself be too wide.", "With spin–orbit coupling a gap in r²SCAN+rVV10 is usually too narrow, so it needn't be nearer the real one than the gap without."], "structure": {"cell": {"a": 7.621, "c": 17.231}, "sites": [["K", "6c", 0, 0, 0.2517], ["Na", "3a", 0, 0, 0], ["Ir", "3b", 0, 0, 0.5], ["Br", "18f", 0.0339, 0.4417, 0.249]], "relaxed_in": "r²SCAN+rVV10", "starting_structure": "a calculated one from the Alexandria database"}, "values": {"electron_mass_mₑ": 1.1, "electron_masses_by_direction_mₑ": {"in the ab plane": 1.2, "along c": 0.86}, "electron_density_of_states_mass_mₑ": 2.1, "effective_density_of_conduction_states_at_300_K_per_cm3": 7.9e+19, "conduction_bottom_at": "zone-boundary point k = (0, 0.5, 1)", "distance_to_the_next_conduction_band_eV": 0.54, "hole_mass_mₑ": 2.8, "hole_masses_by_direction_mₑ": {"in the ab plane": 2.6, "along c": 3.1}, "hole_density_of_states_mass_mₑ": 5.3, "effective_density_of_valence_states_at_300_K_per_cm3": 3e+20, "valence_top_at": "zone-boundary point k = (0, 0.5, 1)", "distance_to_the_next_valence_band_eV": 0.06}, "ground_state": {"method": "r²SCAN+rVV10", "program": "dft", "energy_above_hull_meV_per_atom": 38, "magnetic_order": "none"}, "run_times": {"this_property": ["r²SCAN+rVV10 single point with band energies (10 atoms, 50 k-points, bands at 40 k-points): 19 s on 4 vCPUs (Intel Xeon).", "r²SCAN+rVV10 single point with band energies, 4 runs (10 atoms, 50 k-points): from 10 s (bands at 261 k-points) to 31 s (bands at 276 k-points) on 16 vCPUs (Intel Xeon), summing to 66 s.", "BoltzTraP2, band interpolation and Boltzmann transport (10 atoms, 5 bands, 549 irreducible k-points): 7 s on 4 vCPUs (AMD EPYC).", "Together these used 19 vCPU-minutes."]}}